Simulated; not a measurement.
{"formula": "CaPd3Al5", "space_group": "Cmcm", "property": "plasma frequency and Fermi velocity", "method": {"name": "r²SCAN", "program": "The DFT code and BoltzTraP2 26.3.1", "known_error": "In our tests on 28 metals, its plasma frequencies missed the measured ones by 13% in the median and were mostly too high, most of all in the magnets Fe and FeSn, at 1.7 and 2.6 times the measured."}, "notes": ["BoltzTraP2 interpolated the bands from 795 irreducible k-points. The sums over the Fermi surface are at 300 K, without spin–orbit coupling. The plasma frequency is Drude's, unscreened. All electrons are taken to have one mean free path λ, which isn't calculated. Correlations that make electrons heavier are left out."], "structure": {"cell": {"a": 4.071, "b": 12.836, "c": 12.62}, "sites": [["Ca", "4c", 0, 0.154, 0.25], ["Pd", "4c", 0, 0.8645, 0.25], ["Pd", "8f", 0, 0.3932, 0.5455], ["Al", "4a", 0, 0, 0], ["Al", "8f", 0, 0.2021, 0.5587], ["Al", "8f", 0, 0.4333, 0.148]], "relaxed_in": "r²SCAN", "starting_structure": "a calculated one from the Alexandria database"}, "values": {"plasma_frequency_eV": 4.37, "rms_fermi_velocity_1e5_m_per_s": 6.38, "resistivity_times_mean_free_path_1e-16_ohm_m2": 17.6, "lowest_plasma_frequency_eV": 2.91, "highest_plasma_frequency_eV": 5.46, "resistivity_times_mean_free_path_along_best_axis_1e-16_ohm_m2": 12.3, "resistivity_times_mean_free_path_along_worst_axis_1e-16_ohm_m2": 33.1}, "ground_state": {"method": "r²SCAN", "program": "dft", "energy_above_hull_meV_per_atom": 95, "magnetic_order": "none"}, "notes_on_the_results": {"notes": ["The plasma frequency is 5.46 eV along a, 4.35 along c and 2.91 along b, with a root mean square of 4.37. On their own k-mesh, these sums have 0.33 states per eV and atom at the Fermi level.", "The resistivity times λ is 12.3 × 10⁻¹⁶ Ω m² along a, 17.0 along c and 33.1 along b, with a harmonic mean of 17.6."]}, "run_times": {"this_property": ["r²SCAN single point with band energies, 7 runs (18 atoms, 180 k-points): from 14 s (bands at 54 k-points) to 71 s (bands at 320 k-points) on 16 vCPUs, summing to 4.8 min.", "BoltzTraP2, band interpolation and Boltzmann transport, 4 runs (18 atoms, 10 bands): from 3 s (54 irreducible k-points) to 8 s (795 irreducible k-points) on 4 vCPUs (AMD EPYC), summing to 21 s.", "Together these used 79 vCPU-minutes."]}}